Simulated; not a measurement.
{"formula": "Ti5Pd4P4", "space_group": "I4/m", "property": "Bader charges", "method": {"name": "r²SCAN, with Bader's analysis of the density", "program": "our DFT code", "known_error": "In our tests on over 100 crystals, our DFT code's and VASP's mean charges of an element differed by 0.01 e in the median, and by about 0.3 e at most, in perchlorates, where our DFT code's match a calculation with all the electrons."}, "notes": ["Sites are numbered by element in the order of the structure's list, and are given only where an element's atoms differ by 0.05 e or more.", "A Bader charge is not an oxidation state: in a salt it's usually smaller, and in an alloy it also counts how the atoms share the space.", "Our own script averages the atoms' charges, and gives any maximum of the density on a bond between two like atoms of a non-metal or metalloid to those atoms.", "Electrons between the atoms, as in an electride, count as an atom's unless the density has a maximum there."], "values": {"mean_charges_e": {"Ti": 1.33, "Pd": -0.41, "P": -1.26}, "charges_of_unlike_sites_e": {"Ti1": 1.13, "Ti2": 1.39}, "mean_basin_volumes_Å3": {"Ti": 10.6, "Pd": 16.2, "P": 17.6}}, "structure": {"cell": {"a": 10.224, "c": 3.6}, "sites": [["Ti", "2a", 0, 0, 0], ["Ti", "8h", 0.3054, 0.3822, 0], ["Pd", "8h", 0.1171, 0.5956, 0], ["P", "8h", 0.0632, 0.2342, 0]], "relaxed_in": "r²SCAN", "starting_structure": "a calculated one, made by putting other elements into a structure from the Materials Project or the Crystallography Open Database and relaxing it with the learned potential PET-OMat"}, "ground_state": {"method": "r²SCAN", "program": "our DFT code", "energy_above_hull_meV_per_atom": 16, "magnetic_order": "none"}, "run_times": {"this_property": ["Our DFT code, r²SCAN single point with Bader charges (13 atoms, 648 k-points): 15 s on 16 vCPUs (AMD EPYC)."]}}